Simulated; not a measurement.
{"formula": "C24H30O18P6Tb2", "space_group": "P-1", "property": "refractive index and optical absorption", "method": {"name": "r²SCAN+rVV10 by independent particles, moved to HSE06's gap, without excitons, local fields, phonons or spin–orbit coupling", "program": "our DFT code", "known_error": "We have no test with 4f electrons held in the core, and in our tests on 54 other crystals with direct gaps over 1.2 eV, it missed the refractive index measured below the gap by 3% on average."}, "notes": ["Local fields, which are strong in a molecule or a molecular ion, would lower the index most along its bonds, and can halve the birefringence, though they hardly changed a carbonate's. The 4f electrons of Tb are held in the core, so every transition from or to them is missing, and the real crystal can absorb light below these onsets.", "The remaining notes are on the crystal's structure and ground state.", "Tb is calculated as trivalent, with its 4f electrons held in the core, so their moment and levels are left out. Its PAW file is pslibrary's, regenerated with an added f projector that was set by agreement with VASP.", "Tb's filled 4f level can really lie above the anions' bands, and narrow the gap greatly.", "The gap in r²SCAN+rVV10 is usually too narrow, unless a real 4f level lies inside it."], "structure": {"cell": {"a": 8.929, "b": 9.316, "c": 12.034, "alpha": 67.91, "beta": 70.1, "gamma": 64.64}, "sites": [["Tb", "2i", 0.1579, 0.2023, 0.0065], ["H", "2i", 0.0388, 0.7465, 0.4985], ["H", "2i", 0.1025, 0.938, 0.7797], ["H", "2i", 0.0911, 0.867, 0.6057], ["H", "2i", 0.125, 0.3968, 0.3148], ["H", "2i", 0.173, 0.5416, 0.6938], ["H", "2i", 0.184, 0.0818, 0.4346], ["H", "2i", 0.2455, 0.7391, 0.3082], ["H", "2i", 0.2944, 0.5904, 0.2314], ["H", "2i", 0.3033, 0.2508, 0.6022], ["H", "2i", 0.3299, 0.8377, 0.9969], ["H", "2i", 0.3861, 0.4294, 0.7037], ["H", "2i", 0.3688, 0.9552, 0.7023], ["H", "2i", 0.416, 0.658, 0.894], ["H", "2i", 0.3967, 0.4687, 0.4359], ["H", "2i", 0.4206, 0.1854, 0.3166], ["C", "2i", 0.0208, 0.6382, 0.4996], ["C", "2i", 0.0708, 0.4424, 0.396], ["C", "2i", 0.0933, 0.5825, 0.3942], ["C", "2i", 0.1907, 0.674, 0.2826], ["C", "2i", 0.2236, 0.8391, 0.5587], ["C", "2i", 0.2873, 0.5509, 0.7009], ["C", "2i", 0.2754, 0.9606, 0.4633], ["C", "2i", 0.3409, 0.6826, 0.5964], ["C", "2i", 0.4455, 0.9306, 0.4045], ["C", "2i", 0.4366, 0.2254, 0.5578], ["C", "2i", 0.4997, 0.9366, 0.6975], ["C", "2i", 0.4891, 0.3476, 0.4634], ["P", "2i", 0.0584, 0.8275, 0.1776], ["P", "2i", 0.242, 0.5837, 0.8484], ["P", "2i", 0.4888, 0.0666, 0.1552], ["O", "2i", 0.0112, 0.2577, 0.8669], ["O", "2i", 0.0888, 0.0572, 0.7439], ["O", "2i", 0.1027, 0.751, 0.8552], ["O", "2i", 0.1588, 0.931, 0.0753], ["O", "2i", 0.1907, 0.4438, 0.9458], ["O", "2i", 0.3051, 0.1177, 0.1522], ["O", "2i", 0.3946, 0.0935, 0.8773], ["O", "2i", 0.4154, 0.5796, 0.8567], ["O", "2i", 0.4388, 0.7909, 0.9396]], "relaxed_in": "r²SCAN+rVV10", "starting_structure": "a measured one from the Crystallography Open Database"}, "values": {"refractive_index_at_long_wavelengths": 1.7, "electronic_permittivity": 2.88, "refractive_index_at_589_nm": 1.73, "refractive_index_at_589_nm_by_polarisation": {"at 27° from c": 1.62, "at 54° from b": 1.72, "another way at 54° from b": 1.83}, "birefringence_at_long_wavelengths": 0.179, "birefringence_at_589_nm": 0.202, "abbe_number": 32, "onset_of_direct_absorption_at_1_per_μm_eV": 5.03, "onset_above_band_gap_eV": 0.11, "onset_of_direct_absorption_at_10_per_μm_eV": 5.13, "direct_absorption_at_589_nm_per_μm": 0, "efficiency_of_an_ideal_solar_cell_0.5_μm_thick_by_direct_absorption_percent": 0.0}, "ground_state": {"method": "r²SCAN+rVV10", "program": "our DFT code", "energy_above_hull_meV_per_atom": 87, "magnetic_order_without_4f_moments": "none"}, "notes_on_the_results": {"notes": ["Every transition is moved up by 0.78 eV, which makes the least direct gap 5.02 eV, as in HSE06. The band gap in HSE06 is 4.92 eV, and without phonons nothing is absorbed between the two.", "The transition across r²SCAN+rVV10's least direct gap, at Γ, is forbidden or nearly so: its Kane energy 2|p|²/m is under 0.01 eV. The first transition at that point whose mean Kane energy is 1 eV or more lies 0.37 eV higher.", "Some polarisation reaches 1 per μm at 5.02 eV, and at 5.28 eV all of them do, a spread of 0.26 eV. The first polarisation lies at 26° from b and the last at 18° from c, 89° apart.", "Up to 12 eV, the mean ε₂, smoothed by 0.1 eV, has peaks of 3.4 at 5.5 eV and 3.8 at 6.0 eV.", "The onsets share the error of HSE06's gap. In our tests on crystals other than halides to which it gave 4 to 6 eV, HSE06 missed 14 measured band gaps by 0.4 eV on average, nearly always too narrow, and 28 edges of absorption by as much, either way."]}, "run_times": {"this_property": ["Our DFT code, HSE06 single point with band energies (80 atoms, 8 k-points, bands at 5 k-points): 6.8 min on 32 vCPUs (AMD EPYC).", "Our DFT code, r²SCAN+rVV10 single point with independent-particle optics (80 atoms, 36 k-points, 349 bands, k·p interpolation between the k-points): 75 s on 16 vCPUs (AMD EPYC).", "Our DFT code, r²SCAN+rVV10 single point with independent-particle optics (80 atoms, 36 k-points, 1 k-point for the optics, 132 empty bands): 60 s on 16 vCPUs (AMD EPYC).", "Together these used 4.2 vCPU-hours."]}}